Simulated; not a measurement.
{"formula": "NbOsTe4", "space_group": "Pmn2_1", "property": "electric field gradients and quadrupole couplings", "method": {"name": "r²SCAN+rVV10", "program": "dft", "known_error": "These runs use's own PAW data, which differ from the ground state's."}, "notes": ["The gradients are for atoms at rest. Vzz is the tensor's principal value of largest size. A coupling is the size of eQVzz/h, for the isotope's tabulated quadrupole moment Q (Stone, IAEA, INDC(NDS)-0833, 2021). A site's number counts its element's sites in the structure's order.", "Spin–orbit coupling is left out, which can move the gradients at and beside Os and Te. In our tests it moved some heavy elements' by next to nothing, and Bi's in Bi₂Se₃ by over half."], "caution": "Some of these results are doubtful; see the notes after them.", "structure": {"cell": {"a": 3.772, "b": 12.467, "c": 13.303}, "sites": [["Os", "2a", 0, 0.0368, 0], ["Os", "2a", 0, 0.2687, 0.4857], ["Nb", "2a", 0, 0.5526, 0.0036], ["Nb", "2a", 0, 0.7823, 0.4864], ["Te", "2a", 0, 0.0715, 0.3942], ["Te", "2a", 0, 0.1689, 0.8421], ["Te", "2a", 0, 0.3424, 0.1032], ["Te", "2a", 0, 0.3975, 0.6476], ["Te", "2a", 0, 0.5725, 0.3911], ["Te", "2a", 0, 0.6906, 0.8482], ["Te", "2a", 0, 0.8398, 0.09], ["Te", "2a", 0, 0.9243, 0.6373]], "relaxed_in": "r²SCAN+rVV10", "starting_structure": "a calculated one from the Materials Project"}, "values": {"sites": {"Os1": {"Vzz_1e21_V_per_m2": 10.2, "asymmetry": 0.12, "Vzz_axis": "along c", "isotope": "189Os", "quadrupole_coupling_size_MHz": 213, "highest_NQR_line_MHz": 107}, "Os2": {"Vzz_1e21_V_per_m2": 10.8, "asymmetry": 0.11, "Vzz_axis": "along c", "isotope": "189Os", "quadrupole_coupling_size_MHz": 225, "highest_NQR_line_MHz": 113}, "Nb1": {"Vzz_1e21_V_per_m2": -6.35, "asymmetry": 0.11, "isotope": "93Nb", "quadrupole_coupling_size_MHz": 49.2, "highest_NQR_line_MHz": 8.18}, "Nb2": {"Vzz_1e21_V_per_m2": -7.34, "asymmetry": 0.1, "isotope": "93Nb", "quadrupole_coupling_size_MHz": 56.8, "highest_NQR_line_MHz": 9.46}, "Te1": {"Vzz_1e21_V_per_m2": -15.5, "asymmetry": 0.44}, "Te2": {"Vzz_1e21_V_per_m2": 22.1, "asymmetry": 0.5}, "Te3": {"Vzz_1e21_V_per_m2": 10.4, "asymmetry": 0.91}, "Te4": {"Vzz_1e21_V_per_m2": 22.9, "asymmetry": 0.59}, "Te5": {"Vzz_1e21_V_per_m2": 11.0, "asymmetry": 0.75}, "Te6": {"Vzz_1e21_V_per_m2": -26.3, "asymmetry": 0.05}, "Te7": {"Vzz_1e21_V_per_m2": -16.5, "asymmetry": 0.3}, "Te8": {"Vzz_1e21_V_per_m2": -26.0, "asymmetry": 0.11}}}, "ground_state": {"method": "r²SCAN+rVV10", "program": "dft", "energy_above_hull_meV_per_atom": 20, "magnetic_order": "none"}, "notes_on_the_results": {"notes": ["By Löwdin's projections in the DFT code, Os1's d orbitals hold 7.16 electrons, and dxy + dx²−y² − (dxz + dyz)/2 − dz² is +0.08, with z along the axis of Vzz; Os2's d orbitals hold 7.16 electrons, and dxy + dx²−y² − (dxz + dyz)/2 − dz² is +0.09, with z along the axis of Vzz. These counts move charge from anions to cations, so they compare only between sites with like neighbours, and to about 0.03 electron. A positive imbalance makes Vzz more positive, but uneven p orbitals, which aren't counted, often outweigh it.", "At Nb1, Nb2, Te1, Te2, Te3, Te4, Te5, Te6, Te7 and Te8, a coarser mesh of k-points may change the gradient by up to a quarter, or by 0.04 × 10²¹ V/m² where it is small.", "We haven't compared a gradient at Os1 and Os2 with measurement, so the known error doesn't cover it.", "Where the asymmetry is near 1, Vzz's sign and axis say little."]}, "run_times": {"this_property": ["r²SCAN+rVV10 single point with electric field gradients (24 atoms, 312 k-points): 6.4 min on 16 vCPUs (Intel Xeon).", "r²SCAN+rVV10 single point with electric field gradients on a coarser k-mesh as a check (24 atoms, 144 k-points): 1.7 min on 4 vCPUs (Intel Xeon).", "r²SCAN+rVV10 single point (24 atoms, 144 k-points): 63 s on 16 vCPUs (AMD EPYC).", "Together these used 2.1 vCPU-hours."]}}